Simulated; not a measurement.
{"formula": "CuAl0.75In0.25S2", "space_group": "I-42d", "property": "random alloy", "of": {"alloy": "CuAl1-xInxS2", "x": 0.25}, "method": {"name": "r²SCAN on a special quasirandom cell of 128 atoms, at 0 K and without the entropy of mixing; the gap is HSE06's without spin–orbit coupling, self-consistent on one k-point, plus what a dense mesh adds in the end members, and with degenerate band edges averaged", "program": "The DFT code, and icet 4.0 for the arrangement", "known_error": "In our tests on 14 alloys of tetrahedral semiconductors, the gap (with spin–orbit coupling, where that was calculated) was on average 0.2 eV narrower than the measured one (mostly at low temperature); outside the nitrides the bowing was on average 0.1 eV off, and usually too small; and six alloys' interaction parameters lay on average 0.03 eV from those fitted to phase diagrams, usually above."}, "notes": ["The distances are means over each shared site's 4 nearest atoms.", "The formation energy is relative to fcc Cu, fcc Al, tetragonal In and orthorhombic S₈."], "values": {"band_gap_eV": 2.41, "band_gap_with_spin_orbit_eV": 2.4, "gap_type": "direct", "valence_top_at": "Γ", "conduction_bottom_at": "Γ", "bowing_at_this_x_eV": 1.36, "end_members_gaps_in_this_structure_eV": {"CuAlS2": 3.16, "CuInS2": 1.2}, "mixing_energy_meV_per_atom": 7.6, "interaction_parameter_eV_per_shared_site": 0.162, "formation_energy_eV_per_atom": -0.881, "density_g_per_cm3": 3.85, "volume_Å3_per_atom": 19.04, "volume_above_vegards_law_percent": 0.0, "mean_nearest_neighbour_distances_Å": {"Al–S": 2.27, "In–S": 2.46}}, "structure": {"cell": {"a": 5.349, "c": 10.649}, "sites": [["Cu", "4a", 0, 0, 0], [{"Al": 0.75, "In": 0.25}, "4b", 0, 0, 0.5], ["S", "8d", 0.2482, 0.25, 0.125]], "relaxed_in": "r²SCAN", "starting_structure": "one between the relaxed CuAlS2 and CuInS2, both begun in the structure of CuAlS2, which is a measured one from the Crystallography Open Database"}, "ground_state": {"method": "r²SCAN", "program": "dft", "energy_above_hull_meV_per_atom": 8}, "notes_on_the_results": {"notes": ["The structure is the supercell's average, in CuAlS2's symmetry, and the atoms lie up to 0.22 Å from its sites. A learned potential took the relaxation's first steps, and DFT finished it."]}, "run_times": {"this_property": ["r²SCAN single point, 3 runs (8 atoms): from 7 s (128 k-points) to 10 s (245 k-points) on 4 vCPUs (AMD EPYC), summing to 26 s.", "r²SCAN relaxation (8 atoms, 75 k-points, 4 steps): 9 s on 4 vCPUs (AMD EPYC).", "r²SCAN single point with band energies, 3 runs (8 atoms): from 6 s (75 k-points, bands at 11 k-points) to 11 s (75 k-points, bands at 61 k-points) on 4 vCPUs (AMD EPYC), summing to 24 s.", "The learned potential PET-MAD, first guess at the structure, which DFT may not use (8 atoms): 16 s on 4 vCPUs (AMD EPYC).", "r²SCAN single point, 8 runs (8 atoms): from 6 s (75 k-points, light settings) to 12 s (128 k-points) on 4 vCPUs (AMD EPYC), summing to 73 s.", "r²SCAN relaxation, 2 runs (8 atoms): 9 s (75 k-points, 5 steps) and 12 s (147 k-points, 4 steps) on 4 vCPUs (AMD EPYC).", "r²SCAN relaxation (128 atoms, 2×2×2 k-mesh, 4 steps): 2.7 min on 16 vCPUs (AMD EPYC).", "r²SCAN single point with band energies, 3 runs (8 atoms): from 7 s (16 k-points, bands at 2 k-points) to 22 s (147 k-points, bands at 90 k-points) on 4 vCPUs (AMD EPYC), summing to 37 s.", "r²SCAN single point with band energies (128 atoms, 1 k-point, bands at 1 k-point): 25 s on 16 vCPUs (AMD EPYC).", "The learned potential PET-MAD, relaxations of the shaken end members, with the choice of their supercell (128 atoms): 84 s on 4 vCPUs (AMD EPYC).", "HSE06 single point with band energies, 2 runs (8 atoms, bands at 2 k-points): 13 s (75 k-points) and 18 s (16 k-points) on 16 vCPUs (AMD EPYC).", "HSE06 single point with band energies, 2 runs (8 atoms, bands at 2 k-points): 20 s (16 k-points) and 22 s (5×5×5 k-mesh) on 16 vCPUs (AMD EPYC).", "icet and the learned potential PET-MAD, search for a special quasirandom structure, and its relaxation to start DFT from (128 atoms): 3.0 min on 4 vCPUs (AMD EPYC).", "r²SCAN+SOC single point with band energies (8 atoms, 16 k-points, bands at 2 k-points): 15 s on 4 vCPUs (AMD EPYC).", "r²SCAN+SOC single point with band energies (8 atoms, 16 k-points, bands at 2 k-points): 19 s on 4 vCPUs (AMD EPYC).", "HSE06 single point with unfolded bands (128 atoms, 1 k-point, bands at 1 k-point): 18 min on 32 vCPUs (AMD EPYC).", "Together these used 11 vCPU-hours.", "Its runs, timed or not, include those on its pure end members."]}}